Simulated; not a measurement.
{"formula": "CaO", "space_group": "Fm-3m", "property": "the optical frequencies, with the atoms that move in each", "method": {"name": "lattice dynamics at Γ, starting from the crystal as relaxed in r²SCAN", "program": "our DFT code", "run_in": "r²SCAN", "as_run": ["Our DFT code calculated the vibrations at Γ by perturbation theory in r²SCAN, for the relaxed crystal."], "in_general": "The harmonic frequencies at the zone centre of the primitive cell are calculated in the ground state's own method and magnetic order, for a metal or an insulator. They leave out the longitudinal shift, anharmonicity and the rest of the zone, so they can't show that a crystal is stable. Against 15 or more crystals' measurements, r²SCAN's and HSE06's highest frequency was typically 2 or 3% off, more if soft. Our DFT code gives the force constants, or VASP the forces on displaced atoms, from which our own scripts take them. The scripts impose the crystal's symmetry and the acoustic sum rule, and find the modes."}, "notes": ["Our DFT code calculated the vibrations at Γ by perturbation theory in r²SCAN, for the relaxed crystal."], "values": {"lowest_optical_vibration_at_Γ_in_cm⁻¹": 284, "highest_vibration_at_Γ_without_the_longitudinal_shift_in_cm⁻¹": 284}, "structure": {"cell": {"a": 4.795}, "sites": [["Ca", "4a", 0, 0, 0], ["O", "4b", 0.5, 0.5, 0.5]], "relaxed_in": "r²SCAN", "starting_structure": "a measured one from the Crystallography Open Database"}, "notes_on_the_results": {"notes": ["Optical vibrations at Γ in cm⁻¹: 284 (×3). Its kinetic energy is 71% O and 29% Ca. In a polar crystal these are the transverse frequencies.", "Each element's frequency in cm⁻¹, if one of its atoms moved in every primitive cell, all in step, with the other atoms held, as a root mean square over sites and directions: Ca 152 and O 240. That leaves out the forces between an atom and its own copies, the nearest 3.4 Å away, so an atom that moved alone could be far faster. The root mean square of all the frequencies at Γ, with the three acoustic ones as zero, is 201 cm⁻¹."]}, "run_times": {"this_calculation": ["Our DFT code, r²SCAN DFPT Γ-point phonons with their ground state (2 atoms, 7×7×7 k-mesh): 3 s on 4 vCPUs (Intel Xeon)."]}}